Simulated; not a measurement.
{"formula": "LiAlSiO4·H2O", "space_group": "Pna2_1", "property": "band gap under pressure", "method": {"name": "r²SCAN, from cells of slightly less and more volume with the shape and atoms relaxed, at 0 K", "program": "dft", "known_error": "In our tests of r²SCAN on nine mostly stiff crystals without moments, the gap's dE/d ln V was on average 1.0 eV from the measured one and its dE/dP 7 meV per GPa, though a soft crystal's error per GPa can be many times that."}, "notes": ["The remaining notes are on the crystal's structure and ground state.", "The gap in r²SCAN is typically 20 to 30% too narrow, by our tests."], "caution": "Some of these results are doubtful; see the notes after them.", "structure": {"cell": {"a": 10.466, "b": 8.123, "c": 4.961}, "sites": [["Li", "4a", 0.1908, 0.1859, 0], ["Al", "4a", 0.1548, 0.5853, 0.0062], ["H", "4a", 0.0188, 0.9529, 0.6235], ["H", "4a", 0.0254, 0.8307, 0.3738], ["Si", "4a", 0.1441, 0.3752, 0.5073], ["O", "4a", 0.0234, 0.0816, -0.0418], ["O", "4a", 0.0041, 0.6662, 0.0691], ["O", "4a", 0.1725, 0.399, 0.1866], ["O", "4a", 0.1839, 0.5449, 0.6639], ["O", "4a", 0.2306, 0.2247, 0.6223]], "relaxed_in": "r²SCAN", "starting_structure": "a calculated one from the Materials Project"}, "values": {"gap_slope_with_pressure_meV_per_GPa": null, "gap_slope_with_log_volume_eV": null, "least_direct_gap_slope_with_log_volume_eV": null, "hydrostatic_bulk_modulus_GPa": null}, "ground_state": {"method": "r²SCAN", "program": "dft", "energy_above_hull_meV_per_atom": 5, "band_gap_eV": 5.54, "magnetic_order": "none"}, "notes_on_the_results": {"notes": ["Under pressure the structure rearranges, with atoms moving by up to 0.36 Å, so the numbers that follow may be far off, and don't count as results. With 2% less and more volume (steps of 0.02 in ln V), and the shape and atoms relaxed, the pressure changes by +1.07 and −1.24 GPa, which is a bulk modulus of 57.7 GPa. Each 1% of volume changes a by 0.26%, b by 0.40% and c by 0.35%. The r²SCAN gap changes by −38 meV when squeezed and by −55 meV when stretched. Those make no single slope. The squeezed side alone gives a dE/d ln V of 1.88 eV and the stretched side −2.73, and neither counts as a result. The least direct gap changes by −46 meV when squeezed and by −55 meV when stretched. Those make no single slope. The squeezed side alone gives a dE/d ln V of 2.30 eV and the stretched side −2.73, and neither counts as a result.", "Its elastic constants didn't settle whether the structure is mechanically stable, and these results are for it with its symmetry kept."]}, "run_times": {"this_property": ["r²SCAN relaxation in a fixed cell, 8 runs (40 atoms, 96 k-points): from 22 s (2 steps) to 71 s (10 steps) on 16 vCPUs (AMD EPYC), summing to 6.5 min.", "r²SCAN single point with band energies, 3 runs (40 atoms, bands at 52 k-points): from 11 s to 21 s (both of those: 24 k-points) on 16 vCPUs (AMD EPYC), summing to 51 s.", "Together these used 2.0 vCPU-hours."]}}